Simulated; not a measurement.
{"formula": "La9Al3O2", "space_group": "P-3m1", "property": "optical response and colour of a metal", "method": {"name": "r²SCAN", "program": "dft", "known_error": "In our tests on 21 metals, its reflectance near 633 nm missed the measured one by 4 percentage points in the median, but by 19 to 28 in copper, TiN and AuAl₂, and in an earlier test by 38 in VN."}, "notes": ["The spectrum is that of independent particles, without local fields or spin–orbit coupling. The free electrons' damping isn't calculated, but taken as 0.1 eV. The transitions between bands are smeared by 0.1 eV, and their lifetimes, which would smooth peaks and dips, are left out.", "A reflectance is a flat surface's at normal incidence, and the colour is that of its mirror reflection in daylight. They and ε are means over polarisations. The film is free-standing and has that mean ε, and the sunlight is AM1.5G. The sphere is far smaller than the wavelength, and a value for a range is a mean over photon energy. The dip is the lowest clear local minimum from 390 to 750 nm, and its place is only rough.", "r²SCAN misplaces the f levels of La, so the transitions from or to them are unreliable.", "The lowest plasmon is taken as the first energy at which ε₁ rises through zero with an ε₂ under 2, or under 5 if that zero is sharp. The strongest peak of energy loss can lie far higher. Over 8 eV ε₁ often grazes zero, so the plasmon can be many eV wide, and another zero could have counted. Its energy hasn't been tested against measurement."], "structure": {"cell": {"a": 7.141, "c": 8.758}, "sites": [["La", "3e", 0.5, 0, 0], ["La", "6i", 0.1682, 0.8318, 0.3327], ["Al", "1a", 0, 0, 0], ["Al", "2d", "1/3", "2/3", 0.6661], ["O", "2d", "1/3", "2/3", 0.1607]], "relaxed_in": "r²SCAN", "starting_structure": "a guess, made by putting other elements into a known structure and scaling its cell"}, "values": {"unscreened_plasma_energy_of_free_electrons_eV": 2.9, "least_unscreened_plasma_energy_over_polarisations_eV": 2.78, "polarisation_of_plasmon_and_onset": "along c", "lowest_plasmon_eV": 9.42, "interband_onset_eV": null, "reflectance_percent": {"450 nm": 60, "550 nm": 59, "633 nm": 64, "650 nm": 65}, "permittivity_at_633_nm": {"ε1": -9.3, "ε2": 20}, "dip_in_reflectance": {"wavelength_nm": 560, "reflectance_percent": 59}, "interband_ε2": {"0.5 eV": 45, "0.75 eV": 36, "1 eV": 26, "1.25 eV": 24, "1.5 eV": 29, "2 eV": 19, "3 eV": 6.8, "5 eV": 8.2}, "plasmonic_quality_−ε1/ε2_at_633_nm": 0.46, "colour_CIELAB": {"L*": 82, "a*": 1, "b*": 1, "C*": 1}, "sunlight_absorbed_by_an_opaque_piece_percent": 40, "daylight_through_a_10_nm_film_percent": 25, "width_of_hyperbolic_range_eV": 0.0, "absorption_of_a_small_sphere_in_water_um2_per_um3": {"400 to 700 nm": 22, "700 to 1350 nm": 5.0}, "mean_interband_ε2_from_800_to_2500_nm": 30}, "ground_state": {"method": "r²SCAN", "program": "dft", "energy_above_hull_meV_per_atom": 78, "magnetic_order": "none"}, "notes_on_the_results": {"notes": ["The free electrons' plasma energy is 2.90 eV (2.8 across c and 3.1 along c). The plasmon is given for light polarised along c, where the crystal conducts best. That polarisation's ε₁ first rises through zero at 1.16 eV, but with an ε₂ of 24 that is too damped to count as a plasmon. The lowest zero that is sharp, or has little loss, is the plasmon at 9.42 eV.", "Up to 8 eV, the mean ε₂ of the transitions between bands has local peaks of 32 at 1.6 eV and 8.2 at 5.0 eV. For light polarised along c, the ε₂ of the transitions between bands is already over 1 at 0.3 eV, the lowest energy that is looked at, so no onset is given. A clear window, in which it stays under 1 just above the plasmon, is looked for only where the plasmon lies under 5 eV.", "Between 0.5 and 5 eV, a small sphere of it in water absorbs with its most prominent peak at 3.52 eV, where its cross-section for each volume is 60 μm² per μm³ and ε is −1.6 + 5.6i. The sphere's plasmon needs ε₁ near −3.5 and a small ε₂.", "From 1.05 eV to 1.15 eV, ε₁ is negative for one polarisation and positive for another. But to count as hyperbolic it has to be larger in size than ε₂ in both, and no such range is 0.05 eV wide. Within that stretch it comes nearest at 1.12 eV, where ε is 1.1 + 26i across c and −1.1 + 24i along c."]}, "run_times": {"this_property": ["r²SCAN single point with independent-particle optics (14 atoms, 144 k-points, 214 empty bands): 63 min on 4 vCPUs (AMD EPYC)."]}}